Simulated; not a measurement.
{"material": "amorphous In₈₃Si₉Al₈ oxide", "family": "amorphous oxide semiconductors", "design": {"base": "In", "second": "Si", "second_percent": 9, "third": "Al", "third_percent": 8, "fourth": null, "fourth_percent": 0}, "nominal_atomic_percent": {"Al": 3.14, "In": 32.61, "O": 60.71, "Si": 3.54}, "method": "One cell of this glass, which learned potentials quenched from the melt and DFT then relaxed. One cell's values scatter about the glass's. Springs kept the hot anions from pairing. So fast a quench leaves more disorder than a real glass has, and the composition may really crystallise or unmix. VASP then calculated the cells in r²SCAN+rVV10 at one k-point, without spin. A cell counts as relaxed if no force is over 0.15 eV/Å. A learned potential proposes how the ions follow a strain or a field, and directions in which it slides are pinned. That can leave one cell's modulus a fifth too high. The moduli are Voigt's averages, an upper bound. Neighbours are counted within 1.32 times the cation's usual distance to its three nearest anions, and their means are over the cations. The mean bond length averages each kind of bond's median. The formation energy is from the elements' crystals and molecules, whose runs had their own cutoff and k-meshes, with no correction. The electrons' responses are plain r²SCAN's. The spectrum is of independent electrons on a finer mesh, with the empty bands raised by HSE06's shift. Tauc's line is fitted where α is 30,000 to 200,000 per cm, and no gap is given where it ends well below the cells' lowest transitions. The index is at 633 nm, from ε∞ in a finite field, with that spectrum's dispersion.", "check_against_measurements": {"summary": "Against measurements on dense films and bulk glasses of oxides and oxynitrides, this method's mean error, and its root-mean-square error in a change, were: density 1% low and 5% (45 cases); Young's modulus 18% low and 21% (29 cases); index 1% high and 3% (34 cases); dielectric constant κ 3% low and 37% (76 cases); Tauc gap 13% low and 23% (31 cases, and 1 with no value). Over amorphous materials of all sorts, they were 1% high and 2% for 50 bond lengths, and 1% high and 13% for 53 coordination numbers. No formation energy or thermal conductivity was compared.", "properties": {"density": {"bar": "met", "least_change_taken_as_resolved": "12%"}, "Young's modulus": {"bar": "missed, with an error in a change of 21% (23% among films), against a bar of 11% and 64% for predicting no change", "least_change_taken_as_resolved": "26%"}, "refractive index": {"bar": "missed, with an error in a change of 4.1% among films, against a bar of 3.5% and 19% for predicting no change", "least_change_taken_as_resolved": "7%"}, "dielectric constant κ": {"bar": "missed, with an error in a change of 37% (45% among films), against a bar of 15% and 90% for predicting no change", "least_change_taken_as_resolved": "57%"}, "mean bond length": {"bar": "missed, with an error in a change of 2.7% among films, against a bar of 2% and 22% for predicting no change", "least_change_taken_as_resolved": "4%"}, "mean coordination number": {"bar": "missed, with an error in a change of 13% (15% among films), against a bar of 10% and 69% for predicting no change", "least_change_taken_as_resolved": "17%"}}}, "atoms_in_the_cell": {"Al": 3, "In": 33, "O": 62, "Si": 4}, "density_g_per_cm3": 6.235, "youngs_modulus_gpa": 105.434, "mean_coordination": 5.25, "mean_bond_length_angstrom": 2.085, "formation_energy_ev_per_atom": -2.026, "bulk_modulus_gpa": 106.226, "shear_modulus_gpa": 39.501, "failures": [], "structure_from_the_learned_potential": {"cubic_cell_side_angstrom": 11.004, "positions_angstrom": {"Al": [[8.015, 4.119, 1.723], [3.632, 9.671, 6.978], [9.734, 9.505, 0.561]], "In": [[5.273, 9.047, 4.239], [6.882, 3.217, 8.298], [4.921, 3.292, 0.219], [0.869, 6.397, 8.765], [1.472, 9.86, 9.477], [6.032, 7.091, 7.103], [9.041, 8.298, 8.617], [9.767, 10.679, 3.711], [9.815, 2.069, 9.453], [0.327, 5.874, 3.99], [1.656, 3.964, 0.418], [1.003, 0.738, 0.962], [3.645, 6.774, 1.618], [6.665, 6.487, 3.175], [5.513, 0.992, 3.348], [6.694, 8.975, 0.97], [4.38, 0.115, 0.639], [3.314, 6.358, 5.235], [8.03, 10.858, 6.212], [7.926, 1.275, 1.025], [6.809, 6.152, 10.308], [10.265, 6.228, 0.609], [8.141, 3.244, 4.826], [10.886, 2.906, 2.98], [6.44, 10.991, 9.055], [3.255, 1.632, 8.777], [0.952, 3.519, 6.196], [3.868, 4.572, 8.245], [9.157, 5.215, 7.811], [5.181, 1.57, 6.129], [0.493, 8.707, 6.124], [3.347, 3.307, 3.224], [2.208, 0.109, 4.134]], "O": [[4.349, 1.954, 1.812], [0.373, 9.197, 3.877], [8.788, 1.201, 4.752], [8.426, 8.65, 10.761], [5.834, 6.876, 1.067], [5.294, 7.371, 9.129], [2.322, 9.819, 5.822], [2.941, 6.419, 8.687], [3.659, 4.686, 1.585], [9.559, 7.534, 6.567], [9.03, 2.713, 2.124], [7.611, 6.586, 8.379], [8.295, 5.586, 0.774], [5.685, 4.555, 9.613], [10.844, 10.441, 10.6], [4.044, 10.325, 3.077], [1.049, 1.418, 5.596], [10.439, 2.007, 7.499], [1.739, 2.648, 2.028], [2.398, 3.227, 7.574], [1.476, 0.418, 8.074], [6.845, 3.129, 0.913], [0.137, 5.034, 7.416], [1.728, 9.875, 1.76], [6.08, 10.807, 5.098], [0.395, 0.827, 3.055], [0.198, 2.398, 10.912], [0.012, 4.916, 2.127], [4.369, 0.155, 7.53], [3.637, 1.66, 4.533], [1.358, 6.907, 5.56], [9.494, 6.9, 3.991], [9.892, 6.571, 9.514], [4.946, 2.875, 7.681], [6.363, 0.065, 1.667], [7.563, 4.699, 3.307], [1.112, 5.787, 10.758], [10.406, 3.92, 4.741], [5.49, 9.735, 10.49], [10.674, 8.221, 1.411], [6.15, 2.592, 4.524], [5.133, 1.43, 10.04], [7.567, 9.558, 7.853], [8.681, 9.316, 4.876], [10.424, 10.505, 6.562], [4.674, 5.598, 6.558], [6.862, 8.533, 2.959], [3.193, 8.97, 8.561], [3.222, 7.892, 10.923], [7.056, 1.27, 7.426], [1.797, 7.271, 2.672], [8.233, 0.836, 10.049], [4.555, 6.971, 3.617], [7.176, 7.171, 5.297], [7.795, 4.205, 6.617], [8.622, 3.763, 9.288], [3.153, 3.408, 10.076], [9.099, 10.606, 1.748], [2.229, 4.569, 4.534], [0.391, 8.457, 8.331], [2.59, 0.344, 10.56], [4.623, 8.425, 6.174]], "Si": [[0.361, 0.788, 6.928], [3.746, 7.67, 9.422], [8.73, 7.705, 5.151], [0.954, 8.64, 2.425]]}}, "structure_relaxed_by_dft": {"cubic_cell_side_angstrom": 10.983, "positions_angstrom": {"Al": [[8.013, 4.104, 1.72], [3.636, 9.647, 6.963], [9.71, 9.497, 0.542]], "In": [[5.278, 9.02, 4.229], [6.87, 3.194, 8.311], [4.905, 3.291, 0.224], [0.873, 6.391, 8.764], [1.469, 9.845, 9.461], [6.036, 7.077, 7.089], [9.016, 8.273, 8.596], [9.741, 10.668, 3.69], [9.796, 2.034, 9.439], [0.328, 5.865, 3.986], [1.649, 3.968, 0.423], [1.003, 0.755, 0.958], [3.64, 6.766, 1.615], [6.673, 6.47, 3.144], [5.501, 0.986, 3.34], [6.677, 8.955, 0.96], [4.36, 0.105, 0.641], [3.318, 6.348, 5.227], [8.016, 10.837, 6.201], [7.894, 1.268, 1.008], [6.807, 6.136, 10.289], [10.247, 6.227, 0.621], [8.11, 3.243, 4.83], [10.863, 2.896, 2.994], [6.392, 10.953, 9.013], [3.243, 1.633, 8.767], [0.952, 3.521, 6.183], [3.864, 4.563, 8.228], [9.147, 5.186, 7.805], [5.167, 1.572, 6.12], [0.493, 8.686, 6.119], [3.352, 3.3, 3.224], [2.206, 0.106, 4.129]], "O": [[4.337, 1.948, 1.813], [0.378, 9.189, 3.87], [8.767, 1.211, 4.738], [8.408, 8.63, 10.727], [5.818, 6.865, 1.059], [5.296, 7.354, 9.114], [2.321, 9.797, 5.814], [2.943, 6.408, 8.676], [3.661, 4.68, 1.587], [9.546, 7.526, 6.541], [9.025, 2.695, 2.101], [7.607, 6.563, 8.361], [8.275, 5.584, 0.791], [5.677, 4.546, 9.6], [10.81, 10.45, 10.562], [4.033, 10.288, 3.068], [1.037, 1.415, 5.57], [10.411, 2.011, 7.481], [1.739, 2.648, 2.034], [2.399, 3.212, 7.546], [1.471, 0.42, 8.052], [6.825, 3.124, 0.921], [0.149, 5.021, 7.415], [1.731, 9.859, 1.734], [6.069, 10.785, 5.09], [0.395, 0.82, 3.044], [0.205, 2.407, 10.881], [10.982, 4.905, 2.129], [4.378, 0.144, 7.532], [3.625, 1.65, 4.536], [1.363, 6.893, 5.557], [9.473, 6.892, 3.957], [9.872, 6.548, 9.508], [4.935, 2.862, 7.678], [6.347, 0.053, 1.665], [7.558, 4.678, 3.308], [1.13, 5.805, 10.761], [10.374, 3.923, 4.747], [5.462, 9.703, 10.462], [10.652, 8.223, 1.4], [6.118, 2.603, 4.509], [5.128, 1.424, 10.033], [7.528, 9.514, 7.823], [8.655, 9.308, 4.852], [10.39, 10.484, 6.555], [4.674, 5.583, 6.546], [6.863, 8.513, 2.945], [3.185, 8.953, 8.54], [3.216, 7.893, 10.91], [7.048, 1.266, 7.409], [1.79, 7.254, 2.668], [8.198, 0.812, 10.011], [4.552, 6.951, 3.606], [7.159, 7.157, 5.275], [7.768, 4.19, 6.624], [8.616, 3.742, 9.294], [3.14, 3.411, 10.058], [9.071, 10.589, 1.732], [2.227, 4.562, 4.524], [0.384, 8.447, 8.323], [2.58, 0.352, 10.534], [4.619, 8.399, 6.161]], "Si": [[0.352, 0.791, 6.908], [3.748, 7.664, 9.408], [8.712, 7.695, 5.126], [0.955, 8.629, 2.416]]}}, "run_times": ["melt and quench on the learned potential PET-MAD-S 1.6 (with VASP's single points, to correct its pressure), 6 runs (99 to 102 atoms): 2,181 to 4,848 s each on 16 vCPUs (AMD EPYC, Intel Xeon).", "r²SCAN+rVV10 relaxation in VASP, 6 runs (99 to 102 atoms): 898 to 4,885 s each on 16 vCPUs (AMD EPYC, Intel Xeon).", "r²SCAN response to a field in VASP, 4 runs (99 to 102 atoms): 2,016 to 2,932 s each on 16 vCPUs (AMD EPYC).", "r²SCAN+rVV10 force constants in VASP, 4 runs (99 to 102 atoms): 1,012 to 1,305 s each on 16 vCPUs (AMD EPYC).", "r²SCAN+rVV10 elastic constants in VASP, 6 runs (99 to 102 atoms): 1,462 to 2,027 s each on 16 vCPUs (AMD EPYC, Intel Xeon).", "HSE06 levels in VASP, 4 runs (99 to 102 atoms): 296 to 420 s each on 16 vCPUs (AMD EPYC).", "r²SCAN optical spectrum in VASP, 4 runs (99 to 102 atoms): 2,013 to 2,326 s each on 16 vCPUs (AMD EPYC)."]}